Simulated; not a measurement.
{"formula": "Pt2CuGe", "space_group": "Fmmm", "property": "electric field gradients and quadrupole couplings", "method": {"name": "r²SCAN", "program": "dft", "known_error": "These runs use's own PAW data, which differ from the ground state's."}, "notes": ["The gradients are for atoms at rest. Vzz is the tensor's principal value of largest size. A coupling is the size of eQVzz/h, for the isotope's tabulated quadrupole moment Q (Stone, IAEA, INDC(NDS)-0833, 2021). A site's number counts its element's sites in the structure's order.", "Spin–orbit coupling is left out, which can move the gradients at and beside Pt. In our tests it moved some heavy elements' by next to nothing, and Bi's in Bi₂Se₃ by over half."], "caution": "Some of these results are doubtful; see the notes after them.", "structure": {"cell": {"a": 7.328, "b": 7.695, "c": 8.084}, "sites": [["Pt", "8f", 0.25, 0.25, 0.25], ["Pt", "8g", 0.2018, 0, 0], ["Cu", "8h", 0, 0.2982, 0], ["Ge", "8i", 0, 0, 0.2549]], "relaxed_in": "r²SCAN", "starting_structure": "a calculated one from the Alexandria database"}, "values": {"sites": {"Pt1": {"Vzz_1e21_V_per_m2": -17.3, "asymmetry": 0.65, "Vzz_axis": "along c"}, "Pt2": {"Vzz_1e21_V_per_m2": -16.4, "asymmetry": 0.14, "Vzz_axis": "along b"}, "Cu": {"Vzz_1e21_V_per_m2": -5.11, "asymmetry": 0.2, "isotope": "63Cu", "quadrupole_coupling_size_MHz": 27.2, "highest_NQR_line_MHz": 13.7}, "Ge": {"Vzz_1e21_V_per_m2": -0.8, "asymmetry": 0.83, "isotope": "73Ge", "quadrupole_coupling_size_MHz": 3.78, "highest_NQR_line_MHz": 0.593}}}, "ground_state": {"method": "r²SCAN", "program": "dft", "energy_above_hull_meV_per_atom": 78, "magnetic_order": "none"}, "notes_on_the_results": {"notes": ["By Löwdin's projections in the DFT code, Pt1's d orbitals hold 9.06 electrons, and dxy + dx²−y² − (dxz + dyz)/2 − dz² is −0.08, with z along the axis of Vzz; Pt2's d orbitals hold 9.07 electrons, and dxy + dx²−y² − (dxz + dyz)/2 − dz² is −0.11, with z along the axis of Vzz. These counts move charge from anions to cations, so they compare only between sites with like neighbours, and to about 0.03 electron. A positive imbalance makes Vzz more positive, but uneven p orbitals, which aren't counted, often outweigh it.", "The gradient at Pt1 and Pt2 is what is left of large parts that cancel.", "At Cu and Ge, a coarser mesh of k-points may change the gradient by up to a quarter, or by 0.04 × 10²¹ V/m² where it is small.", "We haven't compared a gradient at Pt1 and Pt2 with measurement, so the known error doesn't cover it.", "Where the asymmetry is near 1, Vzz's sign and axis say little.", "The remaining notes are on the crystal's structure and ground state.", "The crystal's relaxation began in space group C2/m with 8 atoms in the primitive cell, and ended within 0.03 Å of the higher symmetry of space group Fmmm.", "The crystal lies 78 meV per atom above another structure of this formula, one built by analogy with a form of Pt₂CuB, in space group Cmcm."]}, "run_times": {"this_property": ["r²SCAN single point with electric field gradients (8 atoms, 3,456 k-points): 32 s on 16 vCPUs (Intel Xeon).", "r²SCAN single point with electric field gradients on a coarser k-mesh as a check (8 atoms, 12×12×12 k-mesh): 78 s on 4 vCPUs (Intel Xeon).", "r²SCAN single point (8 atoms, 810 k-points): 22 s on 16 vCPUs (Intel Xeon).", "Together these used 20 vCPU-minutes."]}}